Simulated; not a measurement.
{"material": "amorphous Ge₃Sb₂Te₆", "nominal_atomic_percent": {"Ge": 27.27, "Sb": 18.18, "Te": 54.55}, "how_its_cells_were_made": "A learned potential (a NEP) cooled 6 melts of about 99 atoms (starting temperature 1200 K) at 0.7 to 6.3 K/ps, under 0.3 GPa, and another, PET-MAD, annealed them. VASP, in r²SCAN+rVV10 without spin, then relaxed each glass's atoms and volume at 0 K. The melts were cooled under a load, which was chosen to bring six trial glasses near their measured densities. So fast a quench leaves more disorder than a real glass has, and the composition may really crystallise or unmix.", "remarks": ["Some of these results are doubtful; see the notes after them."], "cell": "Number 2 of 5. One cell's values scatter about the glass's.", "atoms_in_the_cell": {"Ge": 27, "Sb": 18, "Te": 54}, "structure": {"method": "A learned potential's quench, last relaxed in r²SCAN+rVV10 by our DFT code.", "cubic_cell_side_angstrom": 14.82, "positions_angstrom": {"Ge": [[9.44, 4.46, 10.08], [8.77, 3.2, 6.61], [2.12, 3.32, 11.92], [11.73, 14.1, 0.59], [3.97, 4.99, 5.57], [11.29, 7.72, 10.34], [14.72, 5.92, 4.33], [12.01, 13.26, 7.85], [9.8, 3.43, 13.83], [2.47, 5.9, 3.71], [4.15, 12.51, 3.75], [8.77, 13.81, 6.06], [10.55, 5.27, 12.23], [14.56, 0.6, 9.83], [13.6, 1.31, 12.95], [8.88, 10.73, 2.77], [3.19, 12.74, 9.48], [3.41, 9.16, 6.57], [0.7, 14.42, 12.43], [0.13, 3.43, 0.73], [2.91, 5.78, 9.7], [11.84, 8.24, 2.18], [2.53, 8.31, 14.54], [11.73, 5.46, 7.19], [6.19, 5.75, 6.69], [7.1, 11.95, 5.4], [3.0, 7.99, 10.96]], "Sb": [[0.97, 13.71, 6.71], [6.79, 4.09, 10.84], [14.53, 8.54, 7.79], [5.73, 10.71, 11.98], [12.08, 3.11, 3.96], [7.28, 0.93, 0.65], [4.61, 0.96, 5.3], [4.64, 0.15, 12.48], [4.53, 2.73, 8.74], [9.92, 10.16, 13.79], [14.76, 12.22, 2.76], [12.35, 12.37, 11.78], [9.02, 11.94, 10.06], [8.24, 6.81, 1.14], [10.35, 9.84, 6.46], [4.59, 10.1, 2.64], [4.3, 2.39, 1.7], [14.02, 7.09, 13.29]], "Te": [[14.31, 3.17, 11.17], [13.27, 7.98, 5.23], [10.97, 3.05, 8.36], [6.36, 0.99, 7.47], [13.59, 6.45, 9.45], [1.36, 5.3, 13.92], [11.92, 2.12, 0.05], [6.45, 13.1, 10.37], [14.23, 12.54, 13.89], [2.99, 12.71, 12.19], [13.5, 0.6, 7.09], [0.94, 9.13, 12.16], [13.25, 5.16, 2.22], [2.68, 0.95, 9.83], [4.21, 6.64, 1.78], [11.39, 10.89, 1.61], [4.22, 9.97, 9.61], [11.05, 12.47, 5.38], [9.26, 14.04, 1.75], [4.81, 4.58, 0.01], [3.06, 10.86, 0.47], [1.84, 3.27, 2.87], [2.56, 3.07, 6.76], [0.51, 12.31, 9.16], [4.74, 7.77, 12.92], [9.05, 8.07, 3.57], [9.0, 3.96, 1.48], [2.06, 6.76, 7.3], [10.76, 7.17, 14.73], [14.04, 3.87, 5.89], [7.96, 6.0, 12.59], [9.26, 1.25, 4.78], [2.32, 8.94, 4.0], [9.43, 6.67, 8.6], [7.54, 10.07, 0.43], [2.09, 14.0, 3.13], [9.63, 14.49, 8.45], [14.44, 8.26, 0.99], [12.0, 0.27, 11.04], [4.55, 12.31, 6.35], [13.23, 14.56, 2.91], [11.87, 10.01, 8.85], [10.12, 4.93, 4.89], [5.71, 3.36, 4.01], [2.19, 1.35, 13.93], [8.16, 1.61, 12.83], [8.19, 9.39, 11.36], [5.61, 6.32, 9.32], [5.78, 8.17, 5.67], [6.18, 14.21, 3.47], [7.89, 10.48, 7.7], [9.91, 12.96, 13.09], [5.75, 13.55, 14.62], [14.63, 11.46, 5.53]]}}, "density": {"method": "The volume that VASP's r²SCAN+rVV10 gave after the learned potential's quench.", "known_error": "It was about 4% under the measured density in 32 chalcogenide glasses and films.", "g_per_cm3": 5.63}, "thermal_conductivity": {"method": "Calculated by the harmonic theory of Allen and Feldman, in r²SCAN+rVV10 without spin, by our plane-wave PAW DFT code. That relaxed the cell's atoms again at its volume, to 0.003 eV/Å, and found its force constants by perturbation theory, at 300 eV and Γ. They were interpolated to 4×4×4 wavevectors. The long-ranged forces of the Born charges are left out in this cell, where the filled and empty levels at that k-point, which may be a defect's, lie within 0.5 eV, and the levels there are smeared by 0.05 eV. A mode's diffusivity sums its couplings to the others by the heat flux, and we gave that sum's delta function a Gaussian's standard deviation of 0.29 meV, which is four spacings of the lower half of the modes. The modes have Bose–Einstein statistics, and the structure is frozen at every temperature. Anharmonicity, the long free paths of sound waves, any electrons' heat and a film's interfaces are left out.", "known_error": "It usually reads low, and it failed its check on changes. For about 35 chalcogenide glasses and films at room temperature, it gave a median of about 0.75 of the measured value, and 0.6 to 1.15 for eight in ten. Most bulk selenides read about 0.7, as did Ge₂Sb₂Te₅, the best-measured film, while one laboratory's films and two Te-rich glasses mostly read high. It followed the changes among bulk Ge–Ga–Se glasses, but among like tellurides it did worse than assuming none. Other temperatures are unchecked, and many such glasses soften or crystallise below 600 K.", "cautions": ["Some of these results are doubtful; see the notes after them."], "at_300_k_w_per_m_k": 0.156, "along_x_y_and_z_at_300_k_w_per_m_k": [0.156, 0.154, 0.156], "by_temperature_w_per_m_k": {"100 K": 0.145, "150 K": 0.151, "200 K": 0.154, "250 K": 0.155, "300 K": 0.156, "400 K": 0.156, "500 K": 0.156, "600 K": 0.157}, "notes_on_the_results": {"cautions": ["In this cell, some interpolated modes away from Γ are imaginary, and are left out."]}}, "notes_on_the_results": {"remarks": ["3 of the 6 melts showed Bragg peaks at first, and ended amorphous only when cooled again, faster.", "1 of the 6 melts ended with crystallites or stacked layers, and is left out."]}, "run_times": ["r²SCAN+rVV10 relaxation, perturbation theory and Allen–Feldman sums in our DFT code (99 atoms): 1,305 s on 16 vCPUs (AMD EPYC)."]}